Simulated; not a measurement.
{"formula": "FeSiO3", "space_group": "Pbca", "property": "relaxed structure and ground state", "method": {"name": "PBE+U (U = 3.5 eV on Fe)", "program": "dft", "in_general": "The crystal is relaxed with density functional theory in a plane-wave PAW code, using PBE+U, with spin. That is PBE, a GGA functional, with Dudarev's U of 2.4 eV on V, 2.8 eV on Cr, 3.9 eV on Mn, 3.5 eV on Fe, 3.32 eV on Co, 6.2 eV on Ni, 4.38 eV on Mo and 6.2 eV on W. DFT starts from a learned potential's guess (PET-MAD or PET-OMat) where that lies near the starting structure, and from the starting structure too where the guess goes far. A few collinear magnetic orders are tried wherever a moment survives, and the relaxation keeps the starting symmetry unless such an order, or an order of the orbitals, lowers it. All this is at 0 K, for perfectly ordered crystals, without zero-point energy, spin–orbit coupling or long-range dispersion forces. Each U acts on the metal's d orbitals, made orthogonal to its neighbours' orbitals. The values are those that Wang et al. use (2021, Sci. Rep. 11, 15496), but we refitted V's, Cr's and Fe's to measured enthalpies, since theirs act on other orbitals and are too strong on these. With a U the d electrons can settle in several states. So where a magnetic ion's electrons have a choice of orbitals, or a magnet has little or no gap, the DFT code searches for the lowest state within the cell. Where its orbitals have less symmetry than the crystal, the atoms are free to follow.", "caveats": ["The reference energies of O₂, F₂, Cl₂ and each metal with a U, and most values of U, were fitted to measured formation enthalpies, which may have included this crystal's."]}, "caution": "Some of these results are doubtful; see the notes after them.", "structure": {"cell": {"a": 5.367, "b": 18.657, "c": 9.287}, "sites": [["Fe", "8c", 0.1082, 0.1247, 0.1512], ["Fe", "8c", 0.1104, 0.1241, 0.5054], ["Si", "8c", 0.0676, 0.726, 0.6633], ["Si", "8c", 0.226, 0.0253, 0.8335], ["O", "8c", 0.0594, 0.6864, 0.162], ["O", "8c", 0.0802, 0.6859, 0.508], ["O", "8c", 0.0589, 0.5509, 0.7143], ["O", "8c", 0.1709, 0.1973, 0.7404], ["O", "8c", 0.2018, 0.5664, 0.9821], ["O", "8c", 0.2287, 0.5627, 0.3357]], "relaxed_in": "PBE+U (U = 3.5 eV on Fe)", "starting_structure": "a measured one from the Crystallography Open Database", "before_relaxation": {"space_group": "Pbca", "cell": {"a": 5.239, "b": 18.417, "c": 9.073}, "sites": [["Fe", "8c", 0.1259, 0.1242, 0.1539], ["Fe", "8c", 0.1338, 0.1223, 0.5145], ["Si", "8c", 0.0486, 0.7276, 0.661], ["Si", "8c", 0.211, 0.0268, 0.8346], ["O", "8c", 0.039, 0.6847, 0.166], ["O", "8c", 0.06, 0.6881, 0.5039], ["O", "8c", 0.084, 0.5523, 0.7027], ["O", "8c", 0.182, 0.1977, 0.736], ["O", "8c", 0.193, 0.567, 0.9804], ["O", "8c", 0.215, 0.5611, 0.3374]]}}, "values": {"volume_Å3_per_atom": 11.62, "density_g_per_cm3": 3.77, "formation_energy_eV_per_atom": -2.491, "band_gap_eV": 2.74, "least_direct_gap_eV": 2.74, "magnetic_order": "antiferromagnetic", "net_spin_moment_μB_per_formula_unit": 0.0, "largest_atomic_spin_moment_μB": 3.47}, "measured": ["Measured at an unlisted temperature: a = 5.239 Å, b = 18.417 Å and c = 9.073 Å (Hugh-Jones et al., Physics and Chemistry of Minerals, 1997; COD 9006422). That crystal was made under high pressure. The relaxed volume is 6.2% larger. In the measured cell, the relaxed fractional coordinates put every atom within 0.17 Å of its measured place."], "notes_on_the_results": {"notes": ["Relaxed FeSiO₃: space group Pbca, 80 atoms in the primitive cell, 11.62 Å³ per atom, 3.77 g/cm³", "Neighbours: Fe1 has 6 O at 2.13 to 2.27 Å [FeO₆ octahedron, angles 80 to 100°]. Fe2 has 5 O (4 at 2.00 to 2.14 and 1 at 2.59 Å) [1 more O at 2.96 Å]. Si1 and Si2 have 4 O at 1.63 to 1.67 Å [SiO₄ tetrahedron, angles 101 to 117°]. O1 and O6 have 1 Si at 1.63 to 1.64 Å and 3 Fe at 2.13 to 2.27 Å. O2 and O5 have 1 Si at 1.63 Å and 2 Fe at 2.00 to 2.17 Å. O3 has 2 Si at 1.66 and 1.67 Å (137° apart). O4 has 2 Si at 1.65 and 1.66 Å (141° apart) and 1 Fe at 2.59 Å. The shortest Fe–Si distance is 2.96 Å, Fe–Fe 3.04 Å and Si–Si 3.10 Å.", "Formation energy: −2.491 eV per atom, from Fe's fitted energy, Si (space group Fd-3m) and O₂'s fitted energy.", "Magnetism: antiferromagnetic, with no net moment. Spins are parallel out to 3.29 Å, and opposed in all of the Fe2–Fe2 pairs at 4.78 Å and in all of the Fe1–Fe2 pairs at 4.88 Å. The spins form alternating (010) layers, 4.7 Å apart. The moments within atomic spheres, whose radii are about 0.4 of each atom's shortest bond and so grow with it, are Fe1 ±3.47, Fe2 ±3.33, O1 ±0.07, O2 ±0.06, O5 ±0.05, O6 ±0.07 μB.", "This is the lowest state found from 80 collinear starts. On the structure relaxed from parallel spins, rougher runs with fewer k-points give the states these energies in meV per Fe, by the share of pairs that are opposed: this order (none of Fe1–Fe2 at 3.04 Å, none of Fe1–Fe1 at 3.25 Å, all of Fe2–Fe2 at 4.78 Å and all of Fe1–Fe2 at 4.88 Å), −1.7; none of Fe1–Fe2 at 3.04 Å, none of Fe1–Fe1 at 3.25 Å, none of Fe2–Fe2 at 4.78 Å and all of Fe1–Fe2 at 4.88 Å, −0.9; none of Fe1–Fe2 at 3.04 Å, none of Fe1–Fe1 at 3.25 Å, half of Fe2–Fe2 at 4.78 Å and half of Fe1–Fe2 at 4.88 Å, −0.9; parallel, 0; all of Fe1–Fe2 at 3.04 Å, none of Fe1–Fe1 at 3.25 Å, none of Fe2–Fe2 at 4.78 Å and all of Fe1–Fe2 at 4.88 Å, 0.0. With the full k-points, and relaxed only where that promised a gain, this state lies 1.7 meV per Fe below parallel spins. Relaxing this order promised next to no gain, so its structure is the one to which the parallel start relaxed. The list leaves out further states, from −0.8 up.", "Occupations of the d shells' natural orbitals, out of 1 for each spin, with U = 3.5 eV on Fe: Fe1, majority 1.00 × 4, 0.99 and minority 0.99, 0.10, 0.09, 0.03 × 2; Fe2, majority 1.00 × 4, 0.98 and minority 0.99, 0.14, 0.06, 0.05, 0.04.", "These electrons may settle in several states, and this is the lowest that a search found in this cell.", "Band gap (PBE+U): 2.74 eV, direct, at Γ."]}, "run_times": {"this_calculation": ["The learned potential PET-OMat, first guess at the structure, which DFT may not use (80 atoms): 17 s on 4 vCPUs (AMD EPYC).", "PBE+U single point, 87 runs (spin-polarised): from 19 s (80 atoms, 8 k-points, light settings) to 2.3 min (80 atoms, 40 k-points) on 16 vCPUs, summing to 63 min.", "PBE+U single point, 3 runs (80 atoms, light settings): from 98 s (8 k-points) to 3.4 min (6 k-points, spin-polarised) on 4 vCPUs (Intel Xeon), summing to 7.4 min.", "PBE+U search for the lowest filling of the orbitals (80 atoms, 6 k-points, spin-polarised, light settings): 5.3 min on 16 vCPUs (Intel Xeon).", "PBE+U search for the lowest filling of the orbitals (80 atoms, 4 k-points, spin-polarised, light settings): 8.4 min on 4 vCPUs (Intel Xeon).", "PBE+U relaxation, 2 runs (80 atoms, spin-polarised): 91 s (12 k-points, 7 steps) and 4.8 min (40 k-points, 5 steps) on 16 vCPUs (Intel Xeon).", "PBE+U single point with band energies, 2 runs (80 atoms, 40 k-points, spin-polarised): 2.2 min (bands at 4 k-points) and 3.0 min (bands at 22 k-points) on 16 vCPUs.", "Together these used 22 vCPU-hours."]}}